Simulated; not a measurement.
{"formula": "Pb(IO3)2", "space_group": "Pbcn", "property": "lattice thermal conductivity", "of": {"temperature_K": 300}, "method": {"name": "the phonons' Boltzmann equation with three-phonon, four-phonon and isotope scattering, and wave-like tunnelling between branches, on forces from r²SCAN+rVV10", "program": "The DFT code, phono3py 4.13 and FourPhonon 1.3, with our own scripts for the force constants", "known_error": "Our test against measurement left out runs that failed such a check."}, "notes": ["The crystal is taken as perfectly ordered, and any mixing of its elements on one kind of site, as in a solid solution, would usually lower the conductivity, and greatly if their masses differ widely.", "Wavevectors q are in the reciprocal axes of the conventional cell.", "The vibrations are calculated without spin–orbit coupling, which can shift them with such heavy atoms.", "The remaining notes are on the crystal's structure and ground state.", "The gap in r²SCAN+rVV10 is typically 20 to 30% too narrow, by our tests.", "With spin–orbit coupling a gap in r²SCAN+rVV10 is usually too narrow, so it needn't be nearer the real one than the gap without."], "caution": "Some of these results are doubtful; see the notes after them.", "structure": {"cell": {"a": 16.692, "b": 5.52, "c": 6.013}, "sites": [["Pb", "4c", 0, 0.2464, 0.25], ["I", "8d", 0.1625, 0.2445, 0.7028], ["O", "8d", 0.0695, 0.1024, 0.6037], ["O", "8d", 0.113, 0.4057, 0.9312], ["O", "8d", 0.2087, 0.0059, 0.3538]], "relaxed_in": "r²SCAN+rVV10", "starting_structure": "a calculated one from the Materials Project"}, "values": {"conductivity_W_per_m_K": null}, "ground_state": {"method": "r²SCAN+rVV10", "program": "dft", "energy_above_hull_meV_per_atom": 0, "magnetic_order": "none"}, "notes_on_the_results": {"notes": ["The conductivity isn't settled, since much of the heat would pass by tunnelling between modes, which this method overestimates in a crystal of weakly bound layers, chains or molecules.", "The solution itself came to 1.37 W/(m K), as a mean over directions. That and the figures below may be far off, and count as no values. The force constants were fitted to the forces in 40 randomly displaced supercells, with Born charges found by perturbation theory with r²SCAN.", "By direction, the solution came to 1.23 W/(m K) along a, 1.33 along b and 1.55 along c. The lowest isn't settled, since much of it is tunnelling between modes, which this method overestimates across weakly bound layers or chains. The middle principal value, 1.33, may be too high, since 22% of it is tunnelling between modes, which this method overestimates across weakly bound chains or molecules.", "The heat capacity is 2.15 MJ/(m³ K). In displacements as large as classical thermal motion's, the cubic forces are 16% of the harmonic ones. The strongest bonds set that figure, which says little of a loosely held atom. Over all the modes, most of which carry little heat, the phonons' widths are on average 3.2% of their frequencies. Four-phonon collisions make 13% of the scattering of those that carry the heat.", "Half of the heat is carried by phonons below 34 cm⁻¹, and nine tenths below 231, in a spectrum that reaches 786 and whose widest gap runs from 422 to 643. Half is carried by free paths of over 15 nm, in modes that hold 0.69% of the heat capacity. Half is carried by phonons that are faster than 1.7 km/s, and half by those that live longer than 8.7 ps. These medians follow whichever modes still carry the heat, so more scattering can raise them.", "By frequency, in steps of 50 cm⁻¹ from zero, the shares of the heat are 65, 13, 8, 3, 3, 1, 2 and 2%, with 4% above 400. By branch, counted from the lowest at each wavevector, the first 6 carry 22, 15, 16, 4, 7 and 2%, and the other 102 together 34%.", "These are the 8 modes with the largest shares of the heat on this mesh of 147 wavevectors, each with its number of equivalent wavevectors, its frequency, speed and lifetime, and their joint share: branch 3 at q = (1/3, 0, 0), ×2, 25 cm⁻¹, 3.6 km/s, 33 ps, 6.2%; branch 1 at q = (1/3, 1/7, 0), ×4, 19 cm⁻¹, 1.7 km/s, 40 ps, 3.6%; branch 3 at q = (0, 1/7, 0), ×2, 27 cm⁻¹, 2.9 km/s, 21 ps, 3.6%; branch 1 at q = (1/3, 0, 1/7), ×4, 20 cm⁻¹, 1.8 km/s, 32 ps, 3.1%; branch 1 at q = (0, 0, 1/7), ×2, 17 cm⁻¹, 2.2 km/s, 36 ps, 3.0%; branch 5 at q = (1/3, 0, 1/7), ×4, 36 cm⁻¹, 3.0 km/s, 10 ps, 2.6%; branch 1 at q = (1/3, 0, 0), ×2, 15 cm⁻¹, 2.1 km/s, 36 ps, 2.5%; branch 2 at q = (1/3, 0, 1/7), ×4, 23 cm⁻¹, 2.1 km/s, 18 ps, 2.3%. The modes nearest Γ also stand for the longer waves that the mesh misses, so their shares, and those of the lowest frequencies, depend on the mesh.", "It would be 13% higher without four-phonon scattering, the same with one isotope of each element, and the same by relaxation times, which treat every collision as resisting the flow. Tunnelling between modes gives 21% of it, or 0.29 W/(m K), which is left out of the shares of the heat above. Our own correction for the longest sound waves, which phono3py's mesh samples poorly, gives 14% of the conductivity. In grains of 100 nm, whose walls scatter every phonon, it is 1.14 W/(m K), or 83% as much. That includes 0.29 W/(m K) of tunnelling, which was calculated again with the walls' scattering added to the modes' widths. Of the heat in those grains, tunnelling aside, half is carried below 41 cm⁻¹ and nine tenths below 301, and the lowest three branches carry 43%. Tunnelling isn't calculated again for the mean values without four-phonon scattering and with one isotope of each element, but is held at 0.29 W/(m K).", "By the fitted force constants, the lowest optical mode at Γ is 34 cm⁻¹, moving the atoms mostly along c, with 82% of its kinetic energy on Pb and 12% on I; and the lowest mode of the waves that double the cell, at q = (1/2, 0, 0), is 22 cm⁻¹, moving the atoms mostly along b, with 43% of its kinetic energy on Pb, 41% on I and 16% on O. Under 40 cm⁻¹ the fit can be off by tens of cm⁻¹, and can hide a weak instability. A mode can be low because its atoms are heavy, so these shares needn't show which atom is held most loosely.", "A separate calculation of its harmonic spectrum, by frozen waves, found no imaginary mode at its own wavevectors.", "The remaining notes are on the crystal's structure and ground state.", "The ground state's band edges weren't searched for again with spin–orbit coupling, so its gap with that may be too wide."]}, "run_times": {"this_property": ["Drawing of randomly displaced supercells: 2 s on 4 vCPUs (AMD EPYC).", "r²SCAN+rVV10 single point, 44 runs: from 7 s (108 atoms, 2 k-points) to 91 s (180 atoms, 2 k-points) on 16 vCPUs, summing to 27 min.", "r²SCAN DFPT permittivity and Born charges with their ground state (36 atoms, 18 k-points, further k-points of its own for the field's response): 90 s on 16 vCPUs (Intel Xeon).", "phono3py and FourPhonon, phonon Boltzmann transport with three-phonon scattering and randomly sampled four-phonon processes, after a fit of force constants to given forces (36 atoms, 147 three-phonon q-points): 8.4 min on 16 vCPUs (AMD EPYC).", "Together these used 9.8 vCPU-hours."]}}